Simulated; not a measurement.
{"formula": "Sr2AuSn6", "space_group": "Amm2", "property": "orbital make-up of the electronic states", "method": {"name": "r²SCAN, with Löwdin's projections of the states", "program": "our DFT code", "known_error": "In our tests on 61 crystals, our DFT code and VASP agreed within 0.05 eV on a centre and 1 point on a share nine times in ten, but another choice of orbitals often changes a share by 10 to 60% of itself, and typically moves a centre by 0.1 eV, or by 0.3 for an early metal's d and 0.7 for a metal's p."}, "notes": ["Our DFT code projects the states on free atoms' orbitals, made orthogonal by Löwdin's method, and our own script averages over energy, so counts and shares are approximate.", "A shell's centre is the mean energy of the middle 80% of its filled states, over all its element's atoms, and its marks are the means around their 10% and 90% points. Its count includes its share of the bonds, so a formally empty shell has one too.", "Energies are from the Fermi level, and states are counted down to −12 eV, or −17 for Sn 5s and Sn 5p. A shell may have gaps between its marks, so its centre is a mean and needn't be a level. Weight in a distant band can pull a mark far out, and the centre too.", "Densities of states are of both spins, and are converged to about 5%, except beside narrow peaks and in dips. Those at the Fermi level are averaged over about 0.1 eV, so beside a steep edge they take in its tail.", "The rest of the states lies in shells that aren't named, such as most elements' outer s, or in no orbital, as between the atoms. Most metals' empty p shells aren't projected on, so their neighbours' counts and shares take in part of that weight.", "The empty d shell of Sr is projected on for the shares, and not for the counts.", "The d shell of Sr is wide enough to take in part of the neighbours' states, so its weight at the Fermi level can be too high.", "These states are calculated without spin–orbit coupling, which would split Au 5d and Sn 5p.", "The remaining notes are on the crystal's structure and ground state.", "r²SCAN puts grey tin, the reference for Sn, about 0.1 eV per atom too far below white tin, the metal (against the real difference in Mehl et al., arXiv:2010.07168). So a metal's formation energy can be about 0.1 eV too high for each Sn atom, as our fit to measured intermetallics also finds, with a wide scatter. That changes its energy above the hull only where elemental Sn is a competing phase."], "structure": {"cell": {"a": 4.618, "b": 4.532, "c": 25.224}, "sites": [["Sr", "2a", 0, 0, 0], ["Sr", "2a", 0, 0, 0.3351], ["Au", "2b", 0.5, 0, 0.552], ["Sn", "2a", 0, 0, 0.6153], ["Sn", "2a", 0, 0, 0.7295], ["Sn", "2b", 0.5, 0, 0.1163], ["Sn", "2b", 0.5, 0, 0.2304], ["Sn", "2b", 0.5, 0, 0.4462], ["Sn", "2b", 0.5, 0, 0.8784]], "relaxed_in": "r²SCAN", "starting_structure": "a calculated one from the Alexandria database"}, "values": {"filled_shells": {"Au 5d": {"electrons_per_atom": 9.7, "centre_eV": -5.33, "lower_mark_eV": -6.4, "upper_mark_eV": -3.9}, "Sn 5s": {"electrons_per_atom": 1.6, "centre_eV": -7.2, "lower_mark_eV": -9.6, "upper_mark_eV": -2.9}, "Sn 5p": {"electrons_per_atom": 2.9, "centre_eV": -2.58, "lower_mark_eV": -7.0, "upper_mark_eV": -0.6}}, "states_at_the_fermi_level_per_eV_per_atom": 0.36, "mean_states_per_eV_per_atom_in_ranges_from_the_fermi_level": {"−1.5 to 0 eV": 0.49, "−0.3 to 0 eV": 0.37, "0 to 0.3 eV": 0.33, "0 to 1.5 eV": 0.38}, "shares_at_the_fermi_level_percent": {"Sn 5p": 64, "Sr 4d": 22, "Sn 5s": 7, "Au 5d": 2, "the rest": 4}, "states_at_the_fermi_level_per_eV_per_atom_of_its_element": {"Sr 4d": 0.36, "Au 5d": 0.068, "Sn 5s": 0.038, "Sn 5p": 0.34}}, "ground_state": {"method": "r²SCAN", "program": "our DFT code", "energy_above_hull_meV_per_atom": 53, "magnetic_order": "none"}, "notes_on_the_results": {"notes": ["Within 1.5 eV of the Fermi level the density of states, per eV and atom and averaged over about 0.1 eV, is highest (0.64) at −1.10 eV. Within 1.5 eV of the Fermi level it is lowest (0.27) at +0.40 eV."]}, "run_times": {"this_property": ["Our DFT code, r²SCAN single point with density of states, 2 runs (9 atoms, 8×8×8 k-mesh, 3,150-point k-mesh for the density of states): 2.1 to 2.8 min each on 16 vCPUs (AMD EPYC).", "Of these, the runs added for the analysis of the shells (methods run: r²SCAN) used 34 vCPU-minutes.", "Of these, the runs added for the analysis of the Fermi level (methods run: r²SCAN) used 44 vCPU-minutes.", "A calculation may also rest on runs that weren't added for it."]}}